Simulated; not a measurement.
{"formula": "ErVO4", "space_group": "I4_1/a", "property": "refractive index and optical absorption", "method": {"name": "r²SCAN by independent particles, moved to HSE06's gap, without excitons, local fields, phonons or spin–orbit coupling", "program": "our DFT code", "known_error": "We have no test with 4f electrons held in the core, and in our tests on 54 other crystals with direct gaps over 1.2 eV, it missed the refractive index measured below the gap by 3% on average."}, "notes": ["The 4f electrons of Er are held in the core, so every transition from or to them is missing, and the real crystal can absorb light below these onsets.", "The onsets share the error of HSE06's gap. In our tests on 35 oxides of early transition metals to which it gave over 4 eV, HSE06's gap was always wider than the measured one, mostly an edge of absorption, by 1.0 eV on average.", "The remaining notes are on the crystal's structure and ground state.", "The measured crystal that matches it was made under high pressure, and may be only metastable at normal pressure.", "A real form can lie above another if it is made at high pressure or temperature. DFT can also misrank two forms, as r²SCAN puts rutile above anatase, and hcp Co above bcc.", "Er is calculated as trivalent, with its 4f electrons held in the core, so their moment and levels are left out. Its PAW file is pslibrary's, regenerated with an added f projector that was set by agreement with VASP.", "The gap in r²SCAN is usually too narrow, but the 4f levels that are left out, above all Pr's and Tb's, can really lie inside a wide gap, and make the real one narrower still."], "values": {"refractive_index_at_long_wavelengths": 2.18, "electronic_permittivity": 4.73, "refractive_index_at_589_nm": 2.24, "refractive_index_at_589_nm_by_polarisation": {"across c": 2.29, "along c": 2.15}, "birefringence_at_long_wavelengths": 0.125, "birefringence_at_589_nm": 0.139, "abbe_number": 24, "onset_of_direct_absorption_at_1_per_μm_eV": 4.44, "onset_above_band_gap_eV": 0.17, "onset_of_direct_absorption_at_10_per_μm_eV": 4.75, "direct_absorption_at_589_nm_per_μm": 0, "efficiency_of_an_ideal_solar_cell_0.5_μm_thick_by_direct_absorption_percent": 0.0}, "structure": {"origin_choice": 2, "cell": {"a": 4.989, "c": 11.062}, "sites": [["Er", "4a", 0, 0.25, 0.125], ["V", "4b", 0, 0.25, 0.625], ["O", "16f", 0.1478, 0.0052, 0.294]], "relaxed_in": "r²SCAN", "starting_structure": "a measured one from the Crystallography Open Database"}, "ground_state": {"method": "r²SCAN", "program": "our DFT code", "energy_above_hull_meV_per_atom": 22, "magnetic_order_without_4f_moments": "none"}, "notes_on_the_results": {"notes": ["Every transition is moved up by 1.22 eV, which makes the least direct gap 4.27 eV, as in HSE06. That is also its band gap.", "The transition across r²SCAN's least direct gap, at Γ, is forbidden or nearly so: its Kane energy 2|p|²/m is under 0.01 eV. The first transition at that point whose mean Kane energy is 1 eV or more lies 0.61 eV higher.", "Some polarisation reaches 1 per μm at 4.40 eV, and at 4.60 eV all of them do, a spread of 0.20 eV. By axis, it is first reached at 4.40 eV across c and 4.60 eV along c.", "Up to 11 eV, the mean ε₂, smoothed by 0.1 eV, has peaks of 5.9 at 5.4 eV, 4.7 at 6.6 eV and 7.6 at 8.3 eV.", "The remaining notes are on the crystal's structure and ground state.", "The crystal lies 22 meV per atom above another structure of this formula, a measured one (COD 1527109) in space group I4_1/amd."]}, "run_times": {"this_property": ["Our DFT code, HSE06 single point with band energies (12 atoms, 4×4×4 k-mesh, bands at 2 k-points): 37 s on 16 vCPUs (AMD EPYC).", "Our DFT code, r²SCAN single point with independent-particle optics (12 atoms, 128 k-points, 101 bands, k·p interpolation between the k-points): 38 s on 4 vCPUs (AMD EPYC).", "Our DFT code, r²SCAN single point with independent-particle optics (12 atoms, 128 k-points, 1 k-point for the optics, 39 empty bands): 12 s on 4 vCPUs (AMD EPYC).", "Together these used 13 vCPU-minutes."]}}